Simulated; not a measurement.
{"formula": "Ba3Ni2Sn7", "space_group": "Cmmm", "property": "Mössbauer parameters", "of": {"nucleus": "119Sn"}, "method": {"name": "r²SCAN", "program": "dft", "known_error": "In our tests its isomer shifts missed 27 measured ones by 0.12 mm/s on average, and its splittings were typically a quarter off, and too large for tin(II)."}, "notes": ["The parameters are for atoms at rest. Velocities are for the γ ray of 23.87 keV. The splitting has the sign of eQVzz, for the excited level's tabulated quadrupole moment Q of −132 mb (Stone, IAEA, INDC(NDS)-0833, 2021). A site's number counts its element's sites in the structure's order.", "The isomer shift is against CaSnO₃ or SnO₂, from the density at the nucleus by a straight line that is fitted to the measured shifts of 27 sites. How well it ranks similar crystals hasn't been tested.", "Spin–orbit coupling is left out, which can move the gradients at and beside Sn. In our tests it moved some heavy elements' by next to nothing, and Bi's in Bi₂Se₃ by over half."], "values": {"sites": {"Sn1": {"isomer_shift_mm_per_s": 2.68, "quadrupole_splitting_mm_per_s": -1.04, "Vzz_1e21_V_per_m2": 12.4, "asymmetry": 0.26, "Vzz_axis": "along b"}, "Sn2": {"isomer_shift_mm_per_s": 2.07, "quadrupole_splitting_mm_per_s": -1.17, "Vzz_1e21_V_per_m2": 13.3, "asymmetry": 0.64, "Vzz_axis": "along a"}, "Sn3": {"isomer_shift_mm_per_s": 2.25, "quadrupole_splitting_mm_per_s": -1.88, "Vzz_1e21_V_per_m2": 22.5, "asymmetry": 0.19, "Vzz_axis": "along c"}, "Sn4": {"isomer_shift_mm_per_s": 2.27, "quadrupole_splitting_mm_per_s": -1.52, "Vzz_1e21_V_per_m2": 18.2, "asymmetry": 0.24, "Vzz_axis": "along a"}}, "mean_isomer_shift_mm_per_s": 2.26}, "structure": {"cell": {"a": 4.729, "b": 28.673, "c": 4.883}, "sites": [["Ba", "2a", 0, 0, 0], ["Ba", "4j", 0, 0.3164, 0.5], ["Ni", "4i", 0, 0.1278, 0], ["Sn", "2c", 0.5, 0, 0.5], ["Sn", "4i", 0, 0.2185, 0], ["Sn", "4i", 0, 0.4092, 0], ["Sn", "4j", 0, 0.0889, 0.5]], "relaxed_in": "r²SCAN", "starting_structure": "a calculated one from the Alexandria database"}, "ground_state": {"method": "r²SCAN", "program": "dft", "energy_above_hull_meV_per_atom": 108, "magnetic_order": "none"}, "notes_on_the_results": {"notes": ["By Löwdin's projections, Sn2's valence shell holds 1.39 s and 2.81 p electrons, of which the p orbital along the axis of Vzz holds 0.81 electrons, and the two across it 1.00 each on average; Sn3's valence shell holds 1.49 s and 2.63 p electrons, of which the p orbital along the axis of Vzz holds 0.72 electrons, and the two across it 0.95 each on average; Sn4's valence shell holds 1.49 s and 2.60 p electrons, of which the p orbital along the axis of Vzz holds 0.74 electrons, and the two across it 0.93 each on average. These counts move charge from anions to cations, so they compare only between sites with like neighbours, and to about 0.03 electron. In our tests such counts followed large changes of a gradient, but not always those of about 10%. In a few test crystals an s electron was worth about +3.6 mm/s of shift, and a p electron −0.4."]}, "run_times": {"this_property": ["r²SCAN single point with electric field gradients, 2 runs (12 atoms): 28 s (384 k-points) and 56 s (630 k-points) on 16 vCPUs (Intel Xeon).", "r²SCAN single point (12 atoms, 384 k-points): 54 s on 16 vCPUs (Intel Xeon).", "Together these used 37 vCPU-minutes."]}}